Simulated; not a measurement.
{"material": "amorphous In₁₇Se₈₃", "nominal_atomic_percent": {"In": 17.0, "Se": 83.0}, "how_its_cells_were_made": "A learned potential (a NEP) cooled 6 melts of about 100 atoms (starting temperature 1200 K) at 0.7 to 2.1 K/ps, under 0.3 GPa, and another, PET-MAD, annealed them. VASP, in r²SCAN+rVV10 without spin, then relaxed each glass's atoms and volume at 0 K. The melts were cooled under a load, which was chosen to bring six trial glasses near their measured densities. So fast a quench leaves more disorder than a real glass has, and the composition may really crystallise or unmix.", "cell": "Number 6 of 6. One cell's values scatter about the glass's.", "atoms_in_the_cell": {"In": 16, "Se": 81}, "structure": {"method": "A learned potential's quench, last relaxed in r²SCAN+rVV10 by our DFT code.", "cubic_cell_side_angstrom": 14.185, "positions_angstrom": {"In": [[5.36, 8.75, 11.89], [1.08, 10.84, 5.39], [9.37, 5.05, 9.13], [3.1, 8.29, 0.39], [4.55, 4.97, 0.31], [5.96, 7.4, 8.16], [1.7, 10.79, 12.58], [9.08, 8.46, 10.68], [0.31, 11.23, 1.85], [5.22, 0.9, 13.92], [6.01, 1.54, 10.3], [2.64, 9.25, 8.61], [3.13, 13.65, 7.77], [2.53, 0.48, 11.21], [9.01, 11.7, 6.62], [14.03, 12.23, 8.31]], "Se": [[2.63, 11.6, 3.12], [9.41, 4.2, 3.38], [0.6, 9.18, 0.32], [9.62, 6.11, 1.98], [7.7, 10.1, 1.75], [0.55, 8.49, 4.08], [0.69, 4.6, 4.86], [2.87, 6.77, 7.53], [12.95, 6.04, 0.21], [12.67, 9.77, 10.62], [2.95, 2.17, 13.51], [7.88, 10.1, 12.48], [9.17, 12.93, 3.36], [11.87, 1.06, 2.56], [5.65, 5.57, 10.05], [13.87, 2.55, 5.28], [5.84, 7.31, 5.51], [2.97, 4.17, 5.27], [10.63, 10.47, 9.69], [8.29, 1.84, 7.39], [5.01, 13.61, 11.65], [14.09, 1.33, 3.25], [12.17, 1.33, 8.13], [7.14, 3.62, 8.7], [6.9, 6.63, 11.74], [2.74, 7.89, 4.2], [0.47, 2.08, 10.91], [8.49, 4.82, 5.44], [11.48, 10.5, 13.58], [5.74, 13.31, 1.62], [13.75, 6.24, 9.43], [14.05, 13.37, 0.37], [7.38, 1.8, 12.69], [8.89, 8.86, 0.05], [3.77, 1.74, 8.86], [6.42, 0.99, 4.92], [11.16, 10.22, 4.05], [12.38, 6.4, 7.54], [8.22, 9.0, 3.79], [10.9, 7.08, 11.92], [2.03, 13.2, 13.65], [7.59, 12.38, 8.74], [2.27, 5.7, 1.56], [0.28, 4.49, 1.06], [11.49, 2.84, 1.1], [12.54, 2.24, 13.24], [4.24, 10.51, 13.44], [3.02, 7.18, 12.0], [9.84, 13.87, 5.36], [4.17, 0.72, 4.51], [3.45, 2.73, 3.44], [1.5, 8.65, 10.97], [10.31, 13.66, 11.93], [12.95, 11.86, 3.92], [10.01, 4.91, 11.64], [1.01, 13.43, 6.24], [6.05, 3.21, 1.53], [7.1, 10.59, 5.08], [2.02, 12.31, 9.84], [11.8, 6.99, 2.07], [5.27, 9.63, 9.41], [13.19, 11.59, 12.1], [3.84, 9.61, 2.79], [1.61, 5.26, 8.86], [0.2, 1.96, 8.58], [7.77, 3.67, 14.11], [11.79, 13.3, 8.92], [4.85, 12.18, 6.54], [3.99, 3.87, 12.2], [10.91, 12.12, 0.91], [0.1, 9.72, 7.63], [3.63, 10.2, 6.28], [10.79, 1.79, 11.78], [5.45, 7.26, 0.98], [8.42, 0.34, 9.26], [8.67, 7.47, 8.29], [11.16, 4.39, 7.36], [6.14, 5.04, 5.07], [7.4, 0.39, 2.63], [9.19, 13.38, 13.97], [10.96, 9.99, 6.37]]}}, "density": {"method": "The volume that VASP's r²SCAN+rVV10 gave after the learned potential's quench.", "known_error": "It was about 4% under the measured density in 32 chalcogenide glasses and films.", "g_per_cm3": 4.79}, "thermal_conductivity": {"method": "Calculated by the harmonic theory of Allen and Feldman, in r²SCAN+rVV10 without spin, by our plane-wave PAW DFT code. That relaxed the cell's atoms again at its volume, to 0.003 eV/Å, and found its force constants by perturbation theory, at 300 eV and Γ. They were interpolated to 4×4×4 wavevectors. The long-ranged forces of the Born charges are left out in this cell, where the filled and empty levels at that k-point, which may be a defect's, lie within 0.5 eV, and the levels there are smeared by 0.05 eV. A mode's diffusivity sums its couplings to the others by the heat flux, and we gave that sum's delta function a Gaussian's standard deviation of 0.36 meV, which is four spacings of the lower half of the modes. The modes have Bose–Einstein statistics, and the structure is frozen at every temperature. Anharmonicity, the long free paths of sound waves, any electrons' heat and a film's interfaces are left out.", "known_error": "It usually reads low, and it failed its check on changes. For about 35 chalcogenide glasses and films at room temperature, it gave a median of about 0.75 of the measured value, and 0.6 to 1.15 for eight in ten. Most bulk selenides read about 0.7, as did Ge₂Sb₂Te₅, the best-measured film, while one laboratory's films and two Te-rich glasses mostly read high. It followed the changes among bulk Ge–Ga–Se glasses, but among like tellurides it did worse than assuming none. Other temperatures are unchecked, and many such glasses soften or crystallise below 600 K.", "at_300_k_w_per_m_k": 0.15, "along_x_y_and_z_at_300_k_w_per_m_k": [0.154, 0.126, 0.171], "by_temperature_w_per_m_k": {"100 K": 0.139, "150 K": 0.145, "200 K": 0.148, "250 K": 0.149, "300 K": 0.15, "400 K": 0.151, "500 K": 0.151, "600 K": 0.151}}, "notes_on_the_results": {"remarks": ["1 of the 6 melts showed Bragg peaks at first, and ended amorphous only when cooled again, faster."]}, "run_times": ["r²SCAN+rVV10 relaxation, perturbation theory and Allen–Feldman sums in our DFT code (97 atoms): 1,018 s on 16 vCPUs (AMD EPYC)."]}